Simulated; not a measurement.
{"formula": "YMoRu", "space_group": "Imma", "property": "electric field gradients and quadrupole couplings", "method": {"name": "r²SCAN", "program": "dft", "known_error": "In our tests on 74 crystals, 83 quadrupole couplings of various elements lay typically 10% from the measured ones, and within 25% four times in five, though small ones can be far off."}, "notes": ["The gradients are for atoms at rest. Vzz is the tensor's principal value of largest size. A coupling is the size of eQVzz/h, for the isotope's tabulated quadrupole moment Q (Stone, IAEA, INDC(NDS)-0833, 2021)."], "caution": "Some of these results are doubtful; see the notes after them.", "values": {"sites": {"Y": {"Vzz_1e21_V_per_m2": 3.46, "asymmetry": 0.82}, "Mo": {"Vzz_1e21_V_per_m2": 4.55, "asymmetry": 0.67, "Vzz_axis": "at 51° to its shortest bond (to Mo)", "isotope": "95Mo", "quadrupole_coupling_size_MHz": 2.42, "highest_NQR_line_MHz": 0.676}, "Ru": {"Vzz_1e21_V_per_m2": -5.14, "asymmetry": 0.25, "isotope": "101Ru", "quadrupole_coupling_size_MHz": 57.1, "highest_NQR_line_MHz": 16.9}}}, "structure": {"cell": {"a": 5.204, "b": 5.785, "c": 7.433}, "sites": [["Y", "4e", 0, 0.25, 0.6272], ["Mo", "4c", 0.25, 0.25, 0.25], ["Ru", "4a", 0, 0, 0]], "relaxed_in": "r²SCAN", "starting_structure": "a calculated one from the Alexandria database"}, "ground_state": {"method": "r²SCAN", "program": "dft", "energy_above_hull_meV_per_atom": 78, "magnetic_order": "none"}, "notes_on_the_results": {"notes": ["By Löwdin's projections, Mo's d orbitals hold 5.31 electrons, and dxy + dx²−y² − (dxz + dyz)/2 − dz² is −0.14, with z along the axis of Vzz. These counts move charge from anions to cations, so they compare only between sites with like neighbours, and to about 0.03 electron. A positive imbalance makes Vzz more positive, but uneven p orbitals, which aren't counted, often outweigh it.", "At Y and Ru, a coarser mesh of k-points may change the gradient by up to a quarter, or by 0.04 × 10²¹ V/m² where it is small.", "Where the asymmetry is near 1, Vzz's sign and axis say little."]}, "run_times": {"this_property": ["r²SCAN single point with electric field gradients (6 atoms, 3,888 k-points): 18 s on 16 vCPUs (AMD EPYC).", "r²SCAN single point with electric field gradients (6 atoms, 12×12×12 k-mesh): 28 s on 4 vCPUs (AMD EPYC).", "r²SCAN single point (6 atoms, 800 k-points): 19 s on 4 vCPUs (AMD EPYC).", "Together these used 7.9 vCPU-minutes."]}}